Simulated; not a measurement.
{"step": "BH2F* → BHF* + H*", "face": "Rh(111)", "about": "Part of a network of reactions for the thermal atomic layer deposition of Rh on itself. The slab was cut from the crystal at rev-vdW-DF2's lattice (a = 3.811 Å), and is 6.6 Å thick, with its lowest 50% of atoms held. In rev-vdW-DF2's tests of this slab with Cl, CO and an adatom, a finer k-mesh than the energies' moved an energy of adsorption by up to 0.01 eV (0.6%), a wider cell (where the site was the same) by 0.04 eV (2.1%), and more held layers by 0.06 eV (3.0%), where the percentages are of those energies' mean size. The clean slab has no moment in rev-vdW-DF2, but r²SCAN+rVV10 has a magnetic state that is 3 meV an atom lower, which isn't used.", "method": "Plane-wave PAW DFT in our DFT code. rev-vdW-DF2 made the structures and vibrations, from starts that learned potentials proposed, and r²SCAN+rVV10, optB88-vdW and RPBE are single points on those structures. optB88-vdW is close kin to rev-vdW-DF2, so their agreement shows little, and RPBE has no dispersion, so it binds large fragments too weakly. A star marks what is adsorbed. Each fragment is alone in its cell on a clean face, where a film that grows is crowded and rough. Energies are electronic, with no zero-point energy unless they say so. The slab is Rh64, with its lowest 32 atoms held, in a cell of 1.01 nm² by 25 Å, with a dipole correction. Its k-mesh is 2×2 shifted for structures and 3×3 shifted for energies, which are extrapolated from a Gaussian smearing of 0.2 eV. Each energy had a search for lower electronic states. rev-vdW-DF2's also tested for a magnet, and the other methods have spin only where it found one. Wavenumbers are with the slab held still, so by the reduced mass the stretch of a bond to one of its atoms is too low, by up to about half where that atom is much the lighter. Reactants and products are each at their lowest found, and apart, from runs that aren't among those timed here. Free molecules and solids were relaxed in rev-vdW-DF2 too, in cells and meshes of their own, and each method has one cutoff for them and the slab. Atoms count as bonded within 1.22 times the sum of their covalent radii plus 0.1 Å, and hollows of different stacking aren't told apart.", "search": "The learned potential PET-MAD began 18 scans and 40 guesses with the bonds half made, and refined the lowest, which it also tried at 24 other places. Another learned potential climbed from 32 copies of the lowest tops. DFT tried 2 of the lowest paths, and a lower one may exist. Moves between sites and conformers are taken to be faster than the step. One calculator jumped between all these structures, which is the likely cause of any warning on its trajectory's energy.", "known_errors": ["Against 15 barriers of small molecules on Ru, Rh, Ir and NiAl, derived from measurements (three are those of functionals that match molecular beams, one of them RPBE), the mean absolute error was 0.41 eV (46% of the mean size) in rev-vdW-DF2, 0.50 (55%) in r²SCAN+rVV10, 0.35 (39%) in optB88-vdW and 0.16 (18%) in RPBE. On average rev-vdW-DF2 put the 7 from the gas 0.56 eV (77%) too low, the 5 splittings on the surface 0.29 eV (31%) too low and the 3 recombinations 0.28 eV (22%) too high. In rev-vdW-DF2, 29 differences between them of over 0.2 eV (0.87 on average) were 58% off, and 86% had the right sign. So rev-vdW-DF2 missed our pass mark (0.2 eV and 25%, with differences under 50% off and 85% right in sign). RPBE met it. Trends between faces are barely tested. No measured case had a halogen, a precursor or a large ligand, or was on Mo or a silicide.", "A random 162 steps were searched again on PET-MAD alone, about three times as hard and from another seed. In rev-vdW-DF2 its top was over 0.1 eV lower (about 14% of a typical barrier) in 24, and that much higher in 11. Only 10 of the lower ones were converged saddles that lead to the products, and those were at most 0.5 eV lower.", "As a test of the program alone, VASP made r²SCAN+rVV10 single points on the same structures for 1099 steps of smaller fragments without spin. Its barriers differed from our DFT code's by a mean 0.004 eV (0.6% of their mean size), and by at most 0.03."], "outcome": "On the lowest proposed path DFT couldn't converge this step's saddle, so the barrier is only an estimate, which may be too high or too low. The top is no stationary point: DFT relaxed it with its reacting coordinates held where PET-MAD's path was highest, and with springs on any other bond within the adsorbate that was about to part. Its distances from the slab were held too, as a first relaxation slid away from that point or was otherwise unsound. ", "reaction_energy_eV": {"rev-vdW-DF2": -1.21, "r²SCAN+rVV10": -1.44, "optB88-vdW": -1.09, "RPBE": -0.78, "range": "0.66 eV, 58% of their mean size (0.35 eV without RPBE)", "signs": "agree"}, "in_rev-vdW-DF2": {"apart": {"BH2F*": "no bond to the slab", "BHF*": "B to 1 Rh", "H*": "H to 3 Rh"}, "at_the_top": {"bonds_to_the_slab_Å": "none, and the nearest contact is 3.47 Å", "own_bonds_Å": {"B1–H2": 1.2, "B1–H3": 1.2, "B1–F4": 1.33}, "bader_charge_e": -0.02, "bader_charges_e": {"B1": 2.0, "H2": -0.6, "H3": -0.6, "F4": -0.83}, "work_function_eV": {"clean": 5.43, "with_it": 5.2}, "largest_move_of_a_slab_atom_Å": 0.0, "wavenumbers_cm-1": "115i 50i 15i 15 34 58 985 1041 1138 1299 2523 2630", "structure_Å": "B1 0.00 0.00 4.43; H2 0.47 -1.01 4.88; H3 -0.98 0.54 4.85; F4 0.62 0.56 3.40"}}, "notes": ["Past the top further bonds part, to give BF* + 2 H*, so the path doesn't end at the equation's products, and any backward rate follows only from detailed balance.", "No barrier was sought between the gas and its adsorbed state."], "run_times": ["a search for a fragment's poses with the learned potential PET-MAD (68 atoms): 288 s on 16 vCPUs (Intel Xeon).", "a search for a step's saddles with the learned potential PET-MAD (68 atoms): 911 s on 16 vCPUs (AMD EPYC).", "rev-vdW-DF2 search for a saddle and its ends in our DFT code, with the learned potential PET-MAD choosing the steps (68 atoms): 3,712 s on 16 vCPUs (AMD EPYC).", "rev-vdW-DF2 relaxation of a slab in our DFT code (64 atoms): 27 s on 16 vCPUs (AMD EPYC).", "rev-vdW-DF2 single point on a slab in our DFT code, with a search for lower electronic states, 3 runs (64 to 68 atoms): 18 to 299 s each on 16 vCPUs (AMD EPYC).", "r²SCAN+rVV10 single point on a slab in our DFT code, with a search for lower electronic states, 2 runs (64 to 68 atoms): 101 to 339 s each on 16 vCPUs (AMD EPYC, Intel Xeon).", "optB88-vdW single point on a slab in our DFT code, with a search for lower electronic states, 2 runs (64 to 68 atoms): 40 to 63 s each on 16 vCPUs (AMD EPYC).", "RPBE single point on a slab in our DFT code, with a search for lower electronic states, 2 runs (64 to 68 atoms): 29 to 42 s each on 16 vCPUs (AMD EPYC).", "searches for saddles and their ends with a learned potential, and not DFT (68 atoms): 35 s on one shared H100.", "rev-vdW-DF2 relaxation of a held top in our DFT code, with the learned potential PET-MAD choosing the steps (68 atoms): 50 s on 16 vCPUs (AMD EPYC).", "rev-vdW-DF2 force constants of an adsorbate by finite differences in our DFT code (68 atoms): 390 s on 16 vCPUs (AMD EPYC)."]}